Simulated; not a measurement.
{"formula": "LiCdNp2O8", "space_group": "Cmm2", "property": "magnetic ordering temperature, exchange couplings and magnons", "method": {"name": "r²SCAN+U (U = 1 eV on Np) fit to collinear orders' energies, with a classical Monte Carlo", "program": "The DFT code and UppASD 6.0.2", "known_error": "Our tests had too few crystals with such spins to give its error."}, "notes": ["These values belong to the calculated collinear order, which may well not be the real one, and another order would have others.", "The couplings are from the energies of collinear orders, with the relaxed crystal held. 15 runs were made, in cells of up to 48 atoms. The k-meshes have 16 to 32 points.", "The Curie–Weiss temperature is much rougher than an ordering temperature, and can have the wrong sign where couplings compete.", "With the same couplings, quantum spins S would have mean-field and Curie–Weiss temperatures (S + 1)/S times as large as these classical ones.", "With a U the couplings and magnons may still be too strong. Classical spins order too low, which can hide that in the temperature.", "An element's sites are numbered as they come in the structure.", "The remaining notes are on the crystal's structure and ground state.", "The ground state's moments on neptunium are the spins alone, without the orbital moments that spin–orbit coupling brings. The real moments on neptunium, and their order, may be quite different, or they may vanish.", "With spin–orbit coupling a gap in r²SCAN+U is usually too narrow, so it needn't be nearer the real one than the gap without.", "r²SCAN+U can choose the wrong magnetic order, or give one to a crystal that really has none.", "With a U, an order of the f orbitals can distort a crystal far more than it really does."], "caution": "Some of these results are doubtful; see the notes after them.", "structure": {"cell": {"a": 6.654, "b": 6.89, "c": 6.964}, "sites": [["Li", "2a", 0, 0, 0], ["Cd", "2a", 0, 0, 0.4963], ["Np", "2b", 0, 0.5, 0.2438], ["Np", "2b", 0, 0.5, 0.7532], ["O", "4d", 0.2193, 0, 0.2405], ["O", "4d", 0.2207, 0, 0.7547], ["O", "4e", 0, 0.3164, 0.9898], ["O", "4e", 0, 0.3173, 0.5058]], "relaxed_in": "r²SCAN+U (U = 1 eV on Np)", "starting_structure": "a calculated one from the Alexandria database"}, "values": {"neel_temperature_K": null}, "ground_state": {"method": "r²SCAN+U", "program": "dft", "energy_above_hull_meV_per_atom": 52, "magnetic_order": "antiferromagnetic", "kind_of_order_is_decided_in_this_method": false}, "notes_on_the_results": {"notes": ["Because of the f moments of Np, none of the figures below is given as a value.", "They are fitted to E = −Σ J e·e over pairs of unit vectors, so a positive J favours parallel spins. There are 6 couplings, out to 8.5 Å, which take in those of longer bonds. The fit has no separate term for one bond within that reach, at 6.89 Å, so its coupling is either missing or taken in by others. The fit misses the energies by 0.00 meV per spin, where those energies span 0.62 meV per spin. The spins are Np1 1.0 μB, by the orders' net moments. Spin–orbit coupling is left out, and the functional describes the f moments of Np badly, so what follows may be far from the truth.", "The chief couplings in meV, each with the first atom's number of such neighbours and how their spins lie: Np1–Np1 +0.02 (4 at 4.79 Å, half opposed), −0.18 (2 at 6.65 Å, opposed), +0.11 (2 at 6.96 Å, parallel), 0.00 (8 at 8.45 Å, half opposed).", "All of one atom's couplings add up to: Np1 +0.58 meV. In such a sum each counts as positive where it favours this order. In the model, parallel spins lie 0.34 meV per spin above this order, with the structure held.", "Cooled in UppASD, the model ends in a spiral or canted state, under 0.01 meV per spin below this order. That gain is 0.2% of the cooled state's energy. In that state the Np1–Np1 pairs at 4.79 Å that are parallel in this order have a mean cosine of −1.00, and the Np1–Np1 pairs at 4.79 Å that are opposed in this order have a mean cosine of +1.00. The gain is under twice what the fit misses its own energies by, so it doesn't show which state is really lower.", "In a classical Monte Carlo (UppASD) the cooled state orders at 0.92 K, against 2.3 K in mean field. That state isn't the collinear order that was calculated, but is nearly level with it and has no net moment either. In one direction its order has next to no stiffness, since its layers or chains are hardly coupled or since couplings cancel, and a lone layer or chain of such spins never quite orders. So the Monte Carlo's figure is only an estimate: the temperature at which the order spreads across the finite sample that was simulated, or across one of its layers. Whether and where the real crystal orders would depend on its anisotropy and on quantum fluctuations, which are left out. The Curie–Weiss temperature is −0.38 K for these classical spins.", "The remaining notes are on the crystal's structure and ground state.", "The crystal's relaxation began in space group C2/m with 12 atoms in the primitive cell, and didn't keep that symmetry.", "The magnetic order is undecided, since the lowest states are too close to rank with confidence."]}, "run_times": {"this_property": ["r²SCAN+U single point, 15 runs (spin-polarised): from 57 s (24 atoms, 32 k-points) to 5.8 min (48 atoms, 24 k-points) on 16 vCPUs, summing to 47 min.", "UppASD, classical Heisenberg Monte Carlo temperature scan with the model's ground state and spin waves (2 spins and 16 couplings per cell, supercells of some thousands of spins): 38 s on 16 vCPUs (Intel Xeon).", "Together these used 13 vCPU-hours."]}}